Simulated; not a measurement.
{"formula": "Ag2PTeSe4", "space_group": "P1", "property": "Bader charges", "method": {"name": "r²SCAN+rVV10, with Bader's analysis of the density", "program": "our DFT code", "known_error": "In our tests on over 100 crystals, our DFT code's and VASP's mean charges of an element differed by 0.01 e in the median, and by about 0.3 e at most, in perchlorates, where our DFT code's match a calculation with all the electrons."}, "notes": ["Sites are numbered by element in the order of the structure's list, and are given only where an element's atoms differ by 0.05 e or more.", "A Bader charge is not an oxidation state: in a salt it's usually smaller, and in an alloy it also counts how the atoms share the space.", "Our own script averages the atoms' charges, and gives any maximum of the density on a bond between two like atoms of a non-metal or metalloid to those atoms.", "Electrons between the atoms, as in an electride, count as an atom's unless the density has a maximum there.", "The values leave out spin–orbit coupling."], "caution": "The crystal's structure or ground state is in some doubt; see the notes after the results.", "structure": {"cell": {"a": 4.751, "b": 6.444, "c": 6.711, "alpha": 83.46, "beta": 76.73, "gamma": 87.86}, "sites": [["Ag", "1a", 0, 0, 0], ["Ag", "1a", 0.2279, 0.7405, 0.6055], ["P", "1a", 0.6682, 0.2363, 0.5718], ["Te", "1a", 0.592, 0.5301, 0.0796], ["Se", "1a", 0.0987, 0.6678, 0.2399], ["Se", "1a", 0.2414, 0.3359, 0.7672], ["Se", "1a", 0.5291, 0.1593, 0.2733], ["Se", "1a", 0.6868, 0.8951, 0.7006]], "relaxed_in": "r²SCAN+rVV10", "starting_structure": "a calculated one from the Alexandria database"}, "values": {"mean_charges_e": {"Ag": 0.34, "P": 0.41, "Te": 0.55, "Se": -0.41}, "charges_of_unlike_sites_e": {"Se1": -0.39, "Se2": -0.46, "Se3": -0.32, "Se4": -0.47}, "mean_basin_volumes_Å3": {"Ag": 21.3, "P": 20.2, "Te": 27.8, "Se": 27.0}}, "ground_state": {"method": "r²SCAN+rVV10", "program": "our DFT code", "energy_above_hull_meV_per_atom": 108, "magnetic_order": "none"}, "notes_on_the_results": {"notes": ["The remaining notes are on the crystal's structure and ground state.", "The crystal's relaxation moved far from the starting structure."]}, "run_times": {"this_property": ["Our DFT code, r²SCAN+rVV10 single point with Bader charges (8 atoms, 480 k-points): 33 s on 16 vCPUs (AMD EPYC)."]}}